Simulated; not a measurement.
{"formula": "La2BiS", "space_group": "R-3m", "property": "orbital make-up of the electronic states", "method": {"name": "r²SCAN+rVV10, with Löwdin's projections of the states", "program": "our DFT code", "known_error": "In our tests on 61 crystals, our DFT code and VASP agreed within 0.05 eV on a centre and 1 point on a share nine times in ten, but another choice of orbitals often changes a share by 10 to 60% of itself, and typically moves a centre by 0.1 eV, or by 0.3 for an early metal's d and 0.7 for a metal's p."}, "notes": ["Our DFT code projects the states on free atoms' orbitals, made orthogonal by Löwdin's method, and our own script averages over energy, so counts and shares are approximate.", "A shell's centre is the mean energy of the middle 80% of its filled states, over all its element's atoms, and its marks are the means around their 10% and 90% points. Its count includes its share of the bonds, so a formally empty shell has one too.", "Energies are from the Fermi level, and states are counted down to −12 eV, or −17 for La 5d, Bi 6s, Bi 6p and S 3p. A shell may have gaps between its marks, so its centre is a mean and needn't be a level. Weight in a distant band can pull a mark far out, and the centre too.", "Densities of states are of both spins, and are converged to about 5%, except beside narrow peaks and in dips. Those at the Fermi level are averaged over about 0.1 eV, so beside a steep edge they take in its tail.", "The rest of the states lies in shells that aren't named, such as most elements' outer s, or in no orbital, as between the atoms. Most metals' empty p shells aren't projected on, so their neighbours' counts and shares take in part of that weight.", "The d shell of La is wide enough to take in part of the neighbours' states, so its weight in the filled states and at the Fermi level can be too high.", "The f shell of La is empty in the free atom, so its count is mixed in from other states, and its weight in the filled states and at the Fermi level depends much on the projection.", "These states are calculated without spin–orbit coupling, which would split Bi 6p."], "values": {"filled_shells": {"La 5d": {"electrons_per_atom": 2.0, "centre_eV": null, "lower_mark_eV": null, "upper_mark_eV": -0.4}, "La 4f": {"electrons_per_atom": 0.2, "centre_eV": -1.93, "lower_mark_eV": -4.6, "upper_mark_eV": -0.1}, "Bi 6s": {"electrons_per_atom": 1.5, "centre_eV": -10.63, "lower_mark_eV": -10.8, "upper_mark_eV": -10.5}, "Bi 6p": {"electrons_per_atom": 3.6, "centre_eV": -2.12, "lower_mark_eV": -2.9, "upper_mark_eV": -1.3}, "S 3p": {"electrons_per_atom": 4.6, "centre_eV": -4.49, "lower_mark_eV": -4.9, "upper_mark_eV": -3.7}}, "states_at_the_fermi_level_per_eV_per_atom": 0.51, "mean_states_per_eV_per_atom_in_ranges_from_the_fermi_level": {"−1.5 to 0 eV": 0.34, "−0.3 to 0 eV": 0.45, "0 to 0.3 eV": 0.49, "0 to 1.5 eV": 0.82}, "shares_at_the_fermi_level_percent": {"La 5d": 71, "La 4f": 14, "Bi 6p": 7, "S 3p": 3, "the rest": 6}, "states_at_the_fermi_level_per_eV_per_atom_of_its_element": {"La 5d": 0.72, "La 4f": 0.14, "Bi 6s": 0.002, "Bi 6p": 0.15, "S 3p": 0.051}}, "structure": {"cell": {"a": 4.419, "c": 21.647}, "sites": [["La", "6c", 0, 0, 0.2412], ["Bi", "3a", 0, 0, 0], ["S", "3b", 0, 0, 0.5]], "relaxed_in": "r²SCAN+rVV10", "starting_structure": "a calculated one from the Alexandria database"}, "ground_state": {"method": "r²SCAN+rVV10", "program": "our DFT code", "energy_above_hull_meV_per_atom": 68, "magnetic_order": "none"}, "notes_on_the_results": {"notes": ["Part of La 5d lies far down, among the s bands, which pull its lower mark down to −8.4 eV, and can pull its centre too, which comes out at −2.76 eV, so neither is given as a value.", "Within 1.5 eV of the Fermi level the density of states, per eV and atom and averaged over about 0.1 eV, is highest (2.10) at the upper end of that range. Within 1.5 eV of the Fermi level it is lowest (0.13) at −0.80 eV."]}, "run_times": {"this_property": ["Our DFT code, r²SCAN+rVV10 single point with density of states (4 atoms, 10×10×10 k-mesh, 17×17×17 k-mesh for the density of states): 13 s on 16 vCPUs (AMD EPYC)."]}}